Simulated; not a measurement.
{"formula": "TiRuAs", "space_group": "Ima2", "property": "magnetic ground state among collinear orders", "method": {"name": "r²SCAN", "program": "dft", "known_error": "On metals with no moment on V to Ni or in an f shell in our tests, it told rightly whether a magnet has a net moment or is an antiferromagnet in 4 of 7, gave moments to 7 of 18 that have no magnetic order, and made weak magnets' moments several times too large. Its competing phases and elements may have used one too. Put on one zero, their energies agreed within 0.13 meV per atom in nine of ten, but about one magnetic run in fifty ended in another state."}, "notes": ["The moments are spins alone, and a site's is that within a sphere whose radius is about 0.4 of its atom's shortest bond.", "A label such as Ti1 counts that element's sites, in the structure's order.", "The polarisation is averaged over about 0.1 eV.", "r²SCAN can give a metal moments that are too large, or that the real one lacks, and can choose the wrong order."], "caution": "Some of these results are doubtful; see the notes after them.", "values": {"magnetic_order": "ferromagnetic", "kind_of_order_is_decided_in_this_method": false, "net_moment_μB_per_formula_unit": 0.31, "magnetisation_T": 0.08, "site_moments_μB": {"Ti1": 0.05, "Ti3": 0.49, "Ru1": 0.09, "Ru2": 0.07}, "spin_polarisation_at_fermi_level_percent": 1, "list_of_orders": [{"order": "spins opposed in half of the Ti3–Ti3 pairs at 3.32 Å and none at 6.12 Å", "energy_meV_per_magnetic_atom": -0.1}, {"order": "parallel spins", "energy_meV_per_magnetic_atom": 0}, {"order": "spins opposed in none of the Ti3–Ti3 pairs at 3.32 Å and all at 6.12 Å", "energy_meV_per_magnetic_atom": 2.7}, {"order": "spins opposed in half of the Ti3–Ti3 pairs at 3.32 Å and half at 6.12 Å", "energy_meV_per_magnetic_atom": 4.4}, {"order": "spins opposed in all of the Ti3–Ti3 pairs at 3.32 Å and none at 6.12 Å", "energy_meV_per_magnetic_atom": 6.2}]}, "structure": {"cell": {"a": 7.355, "b": 11.182, "c": 6.49}, "sites": [["Ti", "4b", 0.25, 0.0005, 0], ["Ti", "4b", 0.25, 0.1951, 0.3762], ["Ti", "4b", 0.25, 0.7185, 0.8573], ["Ru", "4a", 0, 0, 0.331], ["Ru", "8c", 0.0404, 0.1236, 0.7052], ["As", "4b", 0.25, 0.536, 0.0847], ["As", "8c", 0.0029, 0.1669, 0.0796]], "relaxed_in": "r²SCAN", "starting_structure": "a calculated one from the Materials Project"}, "ground_state": {"method": "r²SCAN", "program": "dft", "energy_above_hull_meV_per_atom": 20}, "notes_on_the_results": {"notes": ["By their coarse meshes of k-points, the list's energies can be several meV off.", "The magnetic order is undecided, since the lowest states are too close to rank with confidence. One of them has opposed spins and no net moment, and the values are for another.", "This is the lowest state found from ten collinear starts. The list's distances and energies, per magnetic atom, are from rougher runs with fewer k-points, on the structure relaxed from parallel spins. With the full k-points, and relaxed only where that promised a gain, the best other state lies 0.3 meV per magnetic atom higher. The list leaves out further states, from +5.9 up. The atoms that count as magnetic here are 1/3 of the Ti."]}}